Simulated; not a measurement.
{"formula": "CaAg2CuF6", "space_group": "P2_1/c", "property": "Bader charges", "method": {"name": "r²SCAN+U (U = 3 eV on Cu), with Bader's analysis of the density", "program": "our DFT code", "known_error": "In our tests on over 100 crystals, our DFT code's and VASP's mean charges of an element differed by 0.01 e in the median, and by about 0.3 e at most, in perchlorates, where our DFT code's match a calculation with all the electrons."}, "notes": ["A Bader charge is not an oxidation state: in a salt it's usually smaller, and in an alloy it also counts how the atoms share the space.", "Our own script averages the atoms' charges, and gives any maximum of the density on a bond between two like atoms of a non-metal or metalloid to those atoms.", "The remaining notes are on the crystal's structure and ground state.", "In our tests on five chlorides and bromides, the gap in r²SCAN with a U was up to 1.5 eV too narrow. We have tested no fluoride, whose gap may be several eV too narrow.", "r²SCAN+U can choose the wrong magnetic order, or give one to a crystal that really has none.", "Where Cu is beyond divalent, the gap and the moments can be false: r²SCAN with a U gave both to LaCuO₃, whose films are paramagnetic metals (Wang et al., arXiv:2504.07369, 2025)."], "caution": "The crystal's structure or ground state is in some doubt; see the notes after the results.", "structure": {"cell": {"a": 5.64, "b": 5.706, "c": 10.057, "beta": 121.78}, "sites": [["Ag", "4e", 0.2709, 0.0462, 0.754], ["Ca", "2a", 0, 0, 0], ["Cu", "2d", 0.5, 0, 0.5], ["F", "4e", 0.1415, 0.043, 0.2509], ["F", "4e", 0.2858, 0.6911, 0.0581], ["F", "4e", 0.3727, 0.2239, 0.0564]], "relaxed_in": "r²SCAN+U (U = 3 eV on Cu)", "starting_structure": "a calculated one from the Alexandria database"}, "values": {"mean_charges_e": {"Ag": 0.78, "Ca": 1.67, "Cu": 1.45, "F": -0.78}, "mean_basin_volumes_Å3": {"Ag": 19.0, "Ca": 11.3, "Cu": 8.8, "F": 13.2}}, "ground_state": {"method": "r²SCAN+U", "program": "our DFT code", "energy_above_hull_meV_per_atom": 48, "magnetic_order": "ferromagnetic", "kind_of_order_is_decided_in_this_method": false}, "notes_on_the_results": {"notes": ["The remaining notes are on the crystal's structure and ground state.", "The magnetic order is undecided, since the lowest states are too close to rank with confidence."]}, "run_times": {"this_property": ["Our DFT code, r²SCAN+U single point with Bader charges (20 atoms, 150 k-points, spin-polarised): 40 s on 16 vCPUs (AMD EPYC)."]}}